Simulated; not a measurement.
{"subject": "InGaZnO₄ with La on 25% of the Zn sites (3.1×10²¹ cm⁻³)", "series": ["Dopants on 25% of the Zn sites of InGaZnO₄ (3.1×10²¹ cm⁻³)", "La on Zn in InGaZnO₄"], "host": {"name": "InGaZnO₄", "space_group": "R3m", "conventional_vectors_ang": {"a": [-1.655, 2.867, 0.0], "b": [3.311, 0.0, 0.0], "c": [0.0, 0.0, -25.765]}, "about": "Its lattice was relaxed beforehand in our DFT code, with r²SCAN. It's a crystal with its Ga and Zn in separate layers. Real IGZO has those mixed, and in transistors is mostly amorphous.", "conduction_edge_at": "Γ", "valence_edge_at": "0.33 of the way from Γ to Z"}, "cell": {"about": "One neutral dopant in a periodic cell with the undoped lattice, so the dopants form an ordered array, all of them substitutional, with no pairs, clusters or compensating defects. It doesn't show whether so much can be dissolved, or how much of it would be active in a real sample. In particular, one neutral dopant can't form a negative DX centre by taking another's electron.", "formula": "Zn3In4Ga4O16La", "nearest_dopants_apart_ang": 6.6, "vectors_ang": [[-3.311, 5.734, 0.0], [6.621, 0.0, 0.0], [0.0, -3.823, -8.588]]}, "structure": {"method": "r²SCAN in VASP 6.6.1 (our patched build), on a k-mesh of 4×4×4, shifted off Γ, with our own optimiser. PBEsol first relaxed 6 starts with no symmetry in a cell of 63 atoms: the dopant on its site, with its neighbours moved out or in, with a bond broken in either of two ways, and shaken. r²SCAN then relaxed the lowest few there, each with the symmetry that it nearly had, and the best once more with no symmetry and a bond stretched. The lowest, and up to three others that might be lower at this concentration, were then relaxed in this cell. A form with less symmetry is taken only if it's lower by about 0.03 eV. In r²SCAN, a dopant whose valence differs from the replaced atom's began with a moment, and unless one is given lost it, or was lower without it. A hybrid's own relaxation, which wasn't run, might trap a carrier that this leaves free.", "site": "Zn site, beside 4 O", "point_group": "3m", "keeps_the_site's_symmetry": true, "dopant's_move_ang": 0.1, "bonds_ang": ["O 2.198", "O 2.240", "O 2.240", "O 2.240"], "the_replaced_atom's_bonds_ang": ["O 1.969", "O 1.993", "O 1.993", "O 1.993"], "atoms_near_the_dopant_ang": ["La 0.000 0.000 0.000", "O 0.000 0.000 -2.198", "O 1.824 -1.053 0.762", "O -1.824 -1.053 0.762", "O 0.000 2.106 0.762", "O 0.000 0.000 2.517"]}, "lattice_strain": {"method": "r²SCAN in VASP 6.6.1 (our patched build): the doped cell's stress, less the undoped cell's and corrected for the plane waves' cutoff and the forces left on its atoms, over the host's stiffness. This is the strain that would free the cell, to first order, averaged over the dopant's orientations. It includes the free carriers' own effect. The bands below are at the undoped lattice, and the gap's further change is the undoped host's under this strain, in r²SCAN.", "known_error": "Against measured lattices, for 17 dopants in Si, Ge, diamond, GaAs, GaSb and two oxides, the median error in the strain over the dopants' density was 0.25 Å³, or 9%, with every sign right, which passed our check. In those oxides, Nb's in SrTiO₃ was 1% too large, and Sn's in In₂O₃ 37% too small. It has no layered host.", "mean_linear_strain_percent": 2.05, "by_axis_percent": {"across c": 1.145, "along c": 3.86}, "linear_strain_over_the_dopants'_density_ang3": 6.68, "gap's_further_change_eV": -0.283}, "bands": {"method": "Each method is a self-consistent run in VASP 6.6.1 (our patched build) on the structure above, with a Gaussian smearing of 0.08 eV and no spin–orbit coupling. Our own script unfolds its orbitals by projecting them on the host's Bloch states. A doped cell's band edge is where most of the weight of the host's edge state has gone, so the dopant's own states may lie in the gap beyond it. Where the dopant splits degenerate states, an edge or valley is the mean of those that fold onto one k-point of the cell. Changes are from the same cell with no dopant, and an edge's own shift is against the mean potential at the cores of the host's atoms beyond the dopant's neighbours. A share on an atom is that of the weight within all the atoms' spheres. Carriers count as free where over half of their orbital (or 35%, if that gives a whole number of them) lies on the host's few states nearest the edge, or nearly all on its nearest dozen, and the edge itself holds some. Two filled orbitals that share one such state evenly count as one. The plane waves reach 430 eV, with the PAW files Ga_d_GW, In_d_GW, La_GW, O_GW and Zn_GW. The undoped host's Fermi surface for that many carriers comes from fine k-meshes of its primitive cell, in the same method, at 0 K, and gives the rigid bands' values. The unfolded band's shift and slope at 2 pairs of k-points then give the values with the dopant, and those with the same carriers in a uniform background in its place. Those points lie away from the array's Bragg planes, on HSE06's surface for the nearest of 0.5, 1, 2 or 3 carriers in the cell. An ordered array also slows an orbital just by mixing in the host's states that it folds nearby, as a random alloy wouldn't. So the slope is divided by that which the same mixture of up to 14 of the nearest would have in the rigid bands. The Fermi level and the edges keep the array's repulsion between those states, except among nearly level ones, whose mean is taken. The optical mass is ne²/ε₀ωp², with ωp unscreened, so a measured plasma edge lies lower by about √ε∞. It has no enhancement by phonons. None of these functionals has the carriers' dynamical screening, which narrows a real doped crystal's gap, and only the hybrid has part of their exchange. The absorption edge is the lowest vertical transition that the carriers don't block, whether or not it's allowed, with no excitons or band tails. The band that holds no carriers is taken to shift as its edge does. The array folds host states near the conduction edge onto each other, and the dopant's self-consistent potential mixes them. The scattering potential is the root-mean-square matrix element between those that first become nearly level, about 2.69 eV from the edge and 1.12 Å⁻¹ apart, times the cell's volume. Where a second band is nearly level at the same wavevector, the mean includes the element with it too, which may be zero by symmetry. In the Born approximation the rate of scattering between them goes as its square. It isn't a mobility, and says nothing of scattering between other states. It's left out where the dopant mixes them strongly with further levels.", "known_error": "The masses missed our check against measured plasma energies: for 10 pairs of host and dopant, HSE06's median error was 32%, and the meta-GGAs' 19 to 34%. In HSE06, Mo in In₂O₃ got no mass, and counts as a miss. P in Ge was within 1%, Sn in In₂O₃ about 10% too light, C in GaAs 45% too heavy, and Nb in SrTiO₃ 65% too light. Two labs' masses for Al in ZnO themselves differ by a factor of 1.8. The rise of the absorption edge, or of the Fermi level over the valence edge, missed our check: for 10 donors in oxides and GaN, HSE06's was always above the measured one, by a median of 0.24 eV, or 82%, and the meta-GGAs' by 0.23 to 0.29 eV. It had the right order in 39 of the 41 pairs of one lab's samples that differ by over 0.05 eV. The gap's narrowing by carriers missed our check: for Si in β-Ga₂O₃ and Zn in GaAs, HSE06 gave only about 12% of that inferred from measurements, and the meta-GGAs about 5%. In our tests on F in ZnO and Al in Si, a cutoff of 620 eV with finer grids moved the meta-GGAs' change of gap, Fermi level and mass by at most 1%. For Al in 54 atoms of Si, a finer k-mesh moved HSE06's by 3%, 1% and under 1%. The array's shape matters. For 147 dopants in two shapes of cell, scaled to one concentration, r²SCAN's change of gap differed by a median of 0.012 eV (28% of it), and for one in ten by over 0.04 eV, or more than its own size. Between two shapes of cell, for 120 donors and acceptors in r²SCAN, the dopant's effect on the Fermi level differed by a median of 0.006 eV (2% of its depth), and for one in ten by over 0.04 eV (9%). Its effect on the mass differed by under 4% of the mass for nine in ten. ", "HSE06, a screened hybrid": {"k_mesh": "3×3×3, through Γ", "spin": "It was run without spin.", "outcome": "Each dopant gives 1 free electron to the host's conduction band, or 3.1×10²¹ cm⁻³.", "undoped_gap_eV": 2.996, "conduction_edge": {"shift_eV": -0.234, "weight_kept_percent": 88, "on_the_dopant_percent": 2.3}, "valence_edge": {"note": "It isn't well defined, since the dopant spreads its weight over levels that lie well apart.", "split_between": [{"shift_eV": -1.142, "weight_percent": 10}, {"shift_eV": -0.904, "weight_percent": 24}, {"shift_eV": -0.801, "weight_percent": 7}, {"shift_eV": -0.642, "weight_percent": 11}, {"shift_eV": -0.37, "weight_percent": 22}]}, "free_electrons": {"with_the_dopant": {"fermi_level_above_the_conduction_edge_eV": 1.992, "optical_mass_in_electron_masses": 0.62, "unscreened_plasma_energy_eV": 2.61}, "undoped_in_a_uniform_background": {"gap_change_eV": -0.244, "fermi_level_above_the_conduction_edge_eV": 2.116, "absorption_edge's_rise_eV": 1.874, "optical_mass_in_electron_masses": 0.607, "unscreened_plasma_energy_eV": 2.64}, "undoped_with_rigid_bands": {"fermi_level_above_the_conduction_edge_eV": 2.006, "absorption_edge's_rise_eV": 2.008, "optical_mass_in_electron_masses": 0.634, "optical_mass_by_axis": {"across c": 0.532}, "unscreened_plasma_energy_eV": 2.58, "states_at_the_fermi_level_per_eV_cm3": 3.2e+21}}, "band_at_the_fermi_surface": {"slope_over_the_undoped_band's": 1.02, "at_each_pair_of_k_points": [1.02, 1.02], "with_only_the_seven_nearest_put_down_to_the_array": 1.0, "with_the_array's_own_slowing": 0.97, "weight_kept_percent": 85, "on_the_dopant_percent": 3.7, "mostly_in_its_shell": "f", "on_the_replaced_atom_when_undoped_percent": 2.0}, "scattering_potential_for_electrons_eV_ang3": 52.0}, "r²SCAN, a meta-GGA": {"k_mesh": "6×6×6, shifted off Γ", "spin": "It was run without spin.", "outcome": "Each dopant gives 1 free electron to the host's conduction band, or 3.1×10²¹ cm⁻³.", "undoped_gap_eV": 1.748, "conduction_edge": {"shift_eV": 0.053, "weight_kept_percent": 86, "on_the_dopant_percent": 2.3}, "valence_edge": {"note": "It isn't well defined, since the dopant spreads its weight over levels that lie well apart.", "split_between": [{"shift_eV": -1.014, "weight_percent": 9}, {"shift_eV": -0.876, "weight_percent": 17}, {"shift_eV": -0.496, "weight_percent": 38}]}, "free_electrons": {"with_the_dopant": {"fermi_level_above_the_conduction_edge_eV": 1.855, "optical_mass_in_electron_masses": 0.672, "unscreened_plasma_energy_eV": 2.51}, "undoped_in_a_uniform_background": {"gap_change_eV": -0.003, "fermi_level_above_the_conduction_edge_eV": 1.997, "absorption_edge's_rise_eV": 1.996, "optical_mass_in_electron_masses": 0.653, "unscreened_plasma_energy_eV": 2.55}, "undoped_with_rigid_bands": {"fermi_level_above_the_conduction_edge_eV": 1.979, "absorption_edge's_rise_eV": 1.981, "optical_mass_in_electron_masses": 0.655, "optical_mass_by_axis": {"across c": 0.56}, "unscreened_plasma_energy_eV": 2.54, "states_at_the_fermi_level_per_eV_cm3": 3.4e+21}}, "band_at_the_fermi_surface": {"slope_over_the_undoped_band's": 0.98, "at_each_pair_of_k_points": [0.97, 0.98], "with_only_the_seven_nearest_put_down_to_the_array": 0.95, "with_the_array's_own_slowing": 0.93, "weight_kept_percent": 84, "on_the_dopant_percent": 4.8, "mostly_in_its_shell": "f", "on_the_replaced_atom_when_undoped_percent": 1.9}, "scattering_potential_for_electrons_eV_ang3": 48.0}, "TASK, a meta-GGA made for band gaps": {"k_mesh": "6×6×6, shifted off Γ", "spin": "It was run without spin.", "outcome": "Each dopant gives 1 free electron to the host's conduction band, or 3.1×10²¹ cm⁻³.", "undoped_gap_eV": 2.669, "conduction_edge": {"shift_eV": -0.056, "weight_kept_percent": 88, "on_the_dopant_percent": 2.7}, "valence_edge": {"note": "It isn't well defined, since the dopant spreads its weight over levels that lie well apart.", "split_between": [{"shift_eV": -1.136, "weight_percent": 8}, {"shift_eV": -0.962, "weight_percent": 15}, {"shift_eV": -0.569, "weight_percent": 45}]}, "free_electrons": {"with_the_dopant": {"fermi_level_above_the_conduction_edge_eV": 1.804, "optical_mass_in_electron_masses": 0.665, "unscreened_plasma_energy_eV": 2.52}, "undoped_in_a_uniform_background": {"gap_change_eV": -0.074, "fermi_level_above_the_conduction_edge_eV": 1.933, "absorption_edge's_rise_eV": 1.862, "optical_mass_in_electron_masses": 0.646, "unscreened_plasma_energy_eV": 2.56}, "undoped_with_rigid_bands": {"fermi_level_above_the_conduction_edge_eV": 1.899, "absorption_edge's_rise_eV": 1.901, "optical_mass_in_electron_masses": 0.652, "optical_mass_by_axis": {"across c": 0.548}, "unscreened_plasma_energy_eV": 2.55, "states_at_the_fermi_level_per_eV_cm3": 3.3e+21}}, "band_at_the_fermi_surface": {"slope_over_the_undoped_band's": 0.98, "at_each_pair_of_k_points": [0.98, 0.98], "with_only_the_seven_nearest_put_down_to_the_array": 0.95, "with_the_array's_own_slowing": 0.92, "weight_kept_percent": 84, "on_the_dopant_percent": 5.8, "mostly_in_its_shell": "f", "on_the_replaced_atom_when_undoped_percent": 1.9}, "scattering_potential_for_electrons_eV_ang3": 52.0}, "LAK, a meta-GGA made for gaps and bonding": {"k_mesh": "6×6×6, shifted off Γ", "spin": "It was run without spin.", "outcome": "Each dopant gives 1 free electron to the host's conduction band, or 3.1×10²¹ cm⁻³.", "undoped_gap_eV": 1.981, "conduction_edge": {"shift_eV": 0.084, "weight_kept_percent": 87, "on_the_dopant_percent": 2.3}, "valence_edge": {"note": "It isn't well defined, since the dopant spreads its weight over levels that lie well apart.", "split_between": [{"shift_eV": -1.062, "weight_percent": 8}, {"shift_eV": -0.908, "weight_percent": 16}, {"shift_eV": -0.524, "weight_percent": 41}]}, "free_electrons": {"with_the_dopant": {"fermi_level_above_the_conduction_edge_eV": 1.82, "optical_mass_in_electron_masses": 0.663, "unscreened_plasma_energy_eV": 2.53}, "undoped_in_a_uniform_background": {"gap_change_eV": 0.034, "fermi_level_above_the_conduction_edge_eV": 1.961, "absorption_edge's_rise_eV": 1.998, "optical_mass_in_electron_masses": 0.641, "unscreened_plasma_energy_eV": 2.57}, "undoped_with_rigid_bands": {"fermi_level_above_the_conduction_edge_eV": 1.952, "absorption_edge's_rise_eV": 1.954, "optical_mass_in_electron_masses": 0.642, "optical_mass_by_axis": {"across c": 0.554}, "unscreened_plasma_energy_eV": 2.57, "states_at_the_fermi_level_per_eV_cm3": 3.4e+21}}, "band_at_the_fermi_surface": {"slope_over_the_undoped_band's": 0.97, "at_each_pair_of_k_points": [0.97, 0.97], "with_only_the_seven_nearest_put_down_to_the_array": 0.94, "with_the_array's_own_slowing": 0.92, "weight_kept_percent": 84, "on_the_dopant_percent": 5.2, "mostly_in_its_shell": "f", "on_the_replaced_atom_when_undoped_percent": 2.0}, "scattering_potential_for_electrons_eV_ang3": 49.0}}, "run_times": ["PBEsol relaxation of a doped cell in VASP, 6 runs (63 atoms): 440 to 998 s each on 8 vCPUs (AMD EPYC).", "r²SCAN relaxation of a doped cell in VASP, 2 runs (63 atoms): 3,584 to 4,606 s each on 32 vCPUs (AMD EPYC, Intel Xeon).", "r²SCAN relaxation of a doped cell in VASP (28 atoms): 1,755 s on 8 vCPUs (AMD EPYC).", "r²SCAN bands of the doped cell in VASP (28 atoms): 601 s on 16 vCPUs (AMD EPYC).", "r²SCAN stress of the doped cell in VASP (28 atoms): 907 s on 16 vCPUs (AMD EPYC).", "r²SCAN stress of the undoped cell in VASP (28 atoms): 1,023 s on 16 vCPUs (AMD EPYC).", "r²SCAN bands of the undoped cell in VASP (28 atoms): 681 s on 16 vCPUs (AMD EPYC).", "r²SCAN bands of the undoped cell with carriers in a uniform background in VASP (28 atoms): 618 s on 16 vCPUs (AMD EPYC).", "TASK bands of the doped cell in VASP (28 atoms): 833 s on 16 vCPUs (AMD EPYC).", "TASK bands of the undoped cell in VASP (28 atoms): 800 s on 16 vCPUs (Intel Xeon).", "TASK bands of the undoped cell with carriers in a uniform background in VASP (28 atoms): 610 s on 16 vCPUs (AMD EPYC).", "LAK bands of the doped cell in VASP (28 atoms): 812 s on 16 vCPUs (AMD EPYC).", "LAK bands of the undoped cell in VASP (28 atoms): 643 s on 16 vCPUs (AMD EPYC).", "LAK bands of the undoped cell with carriers in a uniform background in VASP (28 atoms): 654 s on 16 vCPUs (AMD EPYC).", "HSE06 bands of the doped cell in VASP (28 atoms): 3,262 s on 32 vCPUs (AMD EPYC).", "HSE06 bands of the undoped cell in VASP (28 atoms): 2,366 s on 32 vCPUs (AMD EPYC).", "HSE06 bands of the undoped cell with carriers in a uniform background in VASP (28 atoms): 2,464 s on 32 vCPUs (AMD EPYC)."]}